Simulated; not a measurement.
{"formula": "K2Co3(SO4)3(OH)2·2H2O", "space_group": "Cmc2_1", "property": "Bader charges", "method": {"name": "r²SCAN+U (U = 2.3 eV on Co), with Bader's analysis of the density", "program": "our DFT code", "known_error": "In our tests on over 100 crystals, our DFT code's and VASP's mean charges of an element differed by 0.01 e in the median, and by about 0.3 e at most, in perchlorates, where our DFT code's match a calculation with all the electrons."}, "notes": ["Sites are numbered by element in the order of the structure's list, and are given only where an element's atoms differ by 0.05 e or more.", "A Bader charge is not an oxidation state: in a salt it's usually smaller, and in an alloy it also counts how the atoms share the space.", "Our own script averages the atoms' charges, and gives any maximum of the density on a bond between two like atoms of a non-metal or metalloid to those atoms.", "The remaining notes are on the crystal's structure and ground state.", "In our tests on oxides, the gap in r²SCAN with a U missed measured ones by 0.5 eV on average, and was about as often too wide as too narrow.", "r²SCAN+U can choose the wrong magnetic order, or give one to a crystal that really has none."], "caution": "The crystal's structure or ground state is in some doubt; see the notes after the results.", "values": {"mean_charges_e": {"K": 0.9, "Co": 1.48, "H": 0.62, "S": 4.07, "O": -1.38}, "charges_of_unlike_sites_e": {"H1": 0.58, "H2": 0.58, "H3": 0.63, "H4": 0.65, "O1": -1.42, "O2": -1.43, "O3": -1.26, "O4": -1.26, "O5": -1.42, "O6": -1.43, "O7": -1.25, "O8": -1.43, "O9": -1.43, "O10": -1.43}, "mean_basin_volumes_Å3": {"K": 20.0, "Co": 9.5, "H": 1.9, "S": 3.4, "O": 14.9}}, "structure": {"cell": {"a": 17.808, "b": 7.582, "c": 9.752}, "sites": [["K", "8b", 0.1928, 0.0462, 0], ["Co", "4a", 0, 0.1976, 0.2626], ["Co", "8b", 0.0862, 0.4663, 0.5472], ["H", "4a", 0, 0.2024, 0.5126], ["H", "4a", 0, 0.4718, 0.7623], ["H", "8b", 0.0868, 0.1734, 0.7061], ["H", "8b", 0.1662, 0.2626, 0.7118], ["S", "4a", 0, 0.1822, 0.9419], ["S", "8b", 0.1755, 0.3031, 0.2751], ["O", "4a", 0, 0.0625, 0.0619], ["O", "4a", 0, 0.0782, 0.8125], ["O", "4a", 0, 0.312, 0.4614], ["O", "4a", 0, 0.4528, 0.1826], ["O", "8b", 0.0682, 0.2932, 0.942], ["O", "8b", 0.1168, 0.1628, 0.2684], ["O", "8b", 0.1239, 0.2353, 0.6506], ["O", "8b", 0.1598, 0.4264, 0.3882], ["O", "8b", 0.1778, 0.3985, 0.142], ["O", "8b", 0.2485, 0.2177, 0.2995]], "relaxed_in": "r²SCAN+U (U = 2.3 eV on Co)", "starting_structure": "a measured one from the Crystallography Open Database"}, "ground_state": {"method": "r²SCAN+U", "program": "our DFT code", "energy_above_hull_meV_per_atom": 0, "magnetic_order": "ferrimagnetic", "kind_of_order_is_decided_in_this_method": false}, "notes_on_the_results": {"notes": ["The remaining notes are on the crystal's structure and ground state.", "The magnetic order is undecided, since the lowest states are too close to rank with confidence."]}, "run_times": {"this_property": ["Our DFT code, r²SCAN+U single point with Bader charges (60 atoms, 72 k-points, spin-polarised): 4.5 min on 16 vCPUs (Intel Xeon)."]}}